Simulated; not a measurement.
{"formula": "VRhPt14", "space_group": "P4/mmm", "property": "orbital make-up of the electronic states", "method": {"name": "r²SCAN, with Löwdin's projections of the states", "program": "our DFT code", "known_error": "In our tests on 61 crystals, our DFT code and VASP agreed within 0.05 eV on a centre and 1 point on a share nine times in ten, but another choice of orbitals often changes a share by 10 to 60% of itself, and typically moves a centre by 0.1 eV, or by 0.3 for an early metal's d and 0.7 for a metal's p."}, "notes": ["Our DFT code projects the states on free atoms' orbitals, made orthogonal by Löwdin's method, and our own script averages over energy, so counts and shares are approximate.", "A shell's centre is the mean energy of the middle 80% of its filled states, over all its element's atoms, and its marks are the means around their 10% and 90% points. Its count includes its share of the bonds, so a formally empty shell has one too.", "Energies are from the Fermi level, and states are counted down to −12 eV, or −17 for V 3d. A shell may have gaps between its marks, so its centre is a mean and needn't be a level. Weight in a distant band can pull a mark far out, and the centre too.", "Densities of states are of both spins, and are converged to about 5%, except beside narrow peaks and in dips. Those at the Fermi level are averaged over about 0.1 eV, so beside a steep edge they take in its tail.", "The rest of the states lies in shells that aren't named, such as most elements' outer s, or in no orbital, as between the atoms. Most metals' empty p shells aren't projected on, so their neighbours' counts and shares take in part of that weight.", "These states are calculated without spin–orbit coupling, which would split Pt 5d.", "The remaining notes are on the crystal's structure and ground state.", "r²SCAN can give a metal moments that are too large, or that the real one lacks, and can choose the wrong order."], "values": {"filled_shells": {"V 3d": {"electrons_per_atom": 3.7, "centre_eV": -2.37, "lower_mark_eV": -5.7, "upper_mark_eV": -0.3}, "Rh 4d": {"electrons_per_atom": 8.2, "centre_eV": -2.77, "lower_mark_eV": -5.9, "upper_mark_eV": -0.4}, "Pt 5d": {"electrons_per_atom": 8.9, "centre_eV": -3.54, "lower_mark_eV": -6.2, "upper_mark_eV": -0.8}}, "states_at_the_fermi_level_per_eV_per_atom": 1.3, "mean_states_per_eV_per_atom_in_ranges_from_the_fermi_level": {"−1.5 to 0 eV": 1.19, "−0.3 to 0 eV": 1.4, "0 to 0.3 eV": 1.12, "0 to 1.5 eV": 0.68}, "shares_at_the_fermi_level_percent": {"Pt 5d": 80, "Rh 4d": 10, "V 3d": 5, "the rest": 5}, "states_at_the_fermi_level_per_eV_per_atom_of_its_element": {"V 3d": 1.12, "Rh 4d": 2.08, "Pt 5d": 1.19}}, "structure": {"cell": {"a": 5.533, "c": 7.876}, "sites": [["V", "1a", 0, 0, 0], ["Rh", "1c", 0.5, 0.5, 0], ["Pt", "1b", 0, 0, 0.5], ["Pt", "1d", 0.5, 0.5, 0.5], ["Pt", "2e", 0, 0.5, 0.5], ["Pt", "2f", 0, 0.5, 0], ["Pt", "8r", 0.2481, 0.2481, 0.2429]], "relaxed_in": "r²SCAN", "starting_structure": "a calculated one from the Alexandria database"}, "ground_state": {"method": "r²SCAN", "program": "our DFT code", "energy_above_hull_meV_per_atom": 16, "magnetic_order": "ferrimagnetic"}, "notes_on_the_results": {"notes": ["Within 1.5 eV of the Fermi level the density of states, per eV and atom and averaged over about 0.1 eV, is highest (1.41) at −0.10 eV. Within 1.5 eV of the Fermi level it is lowest (0.35) at +1.20 eV."]}, "run_times": {"this_property": ["Our DFT code, r²SCAN single point with density of states, 2 runs (16 atoms, 1,296-point k-mesh for the density of states, spin-polarised): 99 s (245 k-points) and 4.5 min (700 k-points) on 16 vCPUs (Intel Xeon)."]}}